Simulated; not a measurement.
{"formula": "Si", "crystal": "Si", "space_group": "Fd-3m", "property": "how much a point defect lowers the lattice thermal conductivity", "of": {"defect": "Cu on Si's site", "site": "8a (0.125, 0.125, 0.125)", "charge": -1, "unpaired_electrons": 0, "guest's_distance_from_that_site_in_r²SCAN_Å": 0.0, "masses_amu": {"Cu": 63.5, "Si": 28.1}, "1e20_per_cm3_as_percent_of_the_atoms": 0.2}, "series": ["Defects on Si's site in Si, at a charge of −1, as scatterers of heat", "Cu on Si's site in Si, at each charge, as a scatterer of heat", "Cu on Si's site in different crystals, at a charge of −1, as a scatterer of heat"], "method": {"programs": "VASP 6.6.1 for the forces, phono3py 4.13 for three-phonon scattering and the Boltzmann equation, FourPhonon 1.3 for four-phonon scattering, and our own scripts for the sum over the three lowest branches, isotope scattering (by Tamura's formula), relaxations, force constants and T-matrix", "steps": ["The defect's spin and starting structure were taken from a separate search of ours in VASP, among several structures.", "It was relaxed in r²SCAN in supercells of 64 and 216 sites, and from r²SCAN's structure in HSE06 and in PBEsol in 64, each at that method's own lattice constants, in a uniform background charge. Since one k-point can distort a defect in the small supercell, r²SCAN relaxed it there with 4 symmetric ones, and the force that one alone then leaves was taken out of the other two methods' relaxations. Its distances and stretching constants are given for the large supercell in r²SCAN, and for the small one in the other two.", "In each of those, force constants were calculated for the guest and its first neighbours, and for any far-moved or spin-bearing atoms and their neighbours, by moves of ±0.02 Å, with symmetry used for equivalent atoms. In r²SCAN's small supercell that was done for the nearest 17 atoms, out to about the second neighbours, and every method takes the outer ones' part from there. HSE06 and PBEsol take the change from the small supercell to the large one from r²SCAN. Further out, to about 11 Å, the change in the force constants comes from the defect's strain and the pure crystal's third-order constants.", "Each phonon's rate of scattering is the T-matrix's, which holds to all orders for one defect in an endless crystal (after Mingo and others, 2010). It's averaged over the defect's orientations, multiplied by the concentration, and added to the phonon's other rates. A rate that is given for a frequency is a weighted mean over the phonons within about 12% of it, each scaled to it as the fourth power (or within about 20% and as the square, for the pure crystal's). So near a sharp resonance it can be far from the rate at that very frequency. Mass and bonds interfere, so their separate parts don't add up to the whole. A resonance here is a frequency at which one scattering channel's phase shift rises through an odd multiple of π/2, where that channel scatters as strongly as it can. It may be sharp or very broad, and is counted only if the shift goes on by at least 0.1π before it falls back. The shifts are found with the crystal's spectrum smoothed over about 0.2% of its highest frequency, so a resonance that needs a sharper feature of that spectrum, such as a flat band's edge, isn't counted. In 200 tests on coarser grids of frequencies and wavevectors, 96% gave the same result within 3%. In the others the lowest resonance moved by up to 60%, or was found on only one grid.", "The pure crystal was relaxed in each method, at 0 K and with no thermal expansion. HSE06's was relaxed in r²SCAN with the hybrid's change in the forces and stress added, as found in a supercell of 64 atoms.", "Its harmonic force constants come from moving each atom by ±0.02 Å, in r²SCAN in a supercell of 216 atoms. HSE06's and PBEsol's are those, plus the method's own difference from r²SCAN in 64 atoms. Each supercell has one k-point, away from Γ, and a cutoff of 420 eV.", "Its third- and fourth-order constants were fitted to the forces in small, randomly shaken supercells, in r²SCAN and in PBEsol. HSE06 has no fit of its own. It takes r²SCAN's, with the third order multiplied by 1.02, the ratio of the two methods' cubic forces in one shaken supercell.", "The conductivity is the lattice's alone, with three-phonon, four-phonon and natural isotope scattering, and is a mean over directions unless one is named. Relaxation times were summed over a mesh of 29,791 wavevectors, except in the three lowest branches, which our own script summed over 6,000 distinct ones that crowd towards Γ. There the three- and four-phonon rates are interpolated, with the three-phonon ones near Γ calculated on meshes two and four times as fine. For longer waves than were calculated, both are taken to fall as the square of the frequency. What the full solution of the Boltzmann equation adds to the relaxation times' result was taken from a mesh of 9,261 wavevectors, and the tunnelling between branches was added."], "known_error": "This method missed our pass mark against measurements at 300 K. For 11 impurities that give few free carriers, r²SCAN's added thermal resistivity is typically off by a factor of 1.6, either way, where the mark was 1.5. The worst three are off by 2.5 to 3, and the conductivity itself typically by 22%. Of 21 pairs of their samples that differ clearly, 15 are in the right order. A twelfth impurity gave no result. It's much worse for dopants that give free carriers. For five in Si, 3C-SiC and GaN, the measured added resistivity is typically four times r²SCAN's, and can be far more, probably because the carriers' own scattering is left out. So these values aren't those of a crystal with that many free carriers. The change in the force constants is cut off beyond the nearest atoms, in every method alike. Against r²SCAN's own forces for a frozen sound wave, on ten dopants, that put the bonds' part of the scattering off by about 10% in the middle of the acoustic band, and by a typical factor of 1.5 (2.7 at worst) at the lowest frequencies tested, either way. Against published calculations of 12 defects, r²SCAN's added resistivity is within 40% for nine. For three shallow dopants it's about two to four times smaller than theirs, which we haven't explained."}, "results": {"r²SCAN": {"mean_conductivity_at_300_K_without_free_carriers_W_per_m_K": {"pure": 159, "1e17 per cm³": 158, "1e18 per cm³": 150, "1e19 per cm³": 116, "1e20 per cm³": 53.1, "1e21 per cm³": 14.9}, "defects_per_cm3_that_lower_it_by": {"a tenth": 2.1e+18, "half": 3.9e+19}, "with_1e20_defects_per_cm3": {"fall_at_300_K_percent": 67, "added_thermal_resistivity_at_300_K_m_K_per_kW": 13, "conductivity_at_300_K_with_part_of_the_scattering_W_per_m_K": {"the change of mass alone": 109, "the change of the bonds alone": 59.9}, "other_conductivities_W_per_m_K": {"at 200 K": {"pure": 285, "with_defects": 70.5}, "at 400 K": {"pure": 110, "with_defects": 44.0}, "at 600 K": {"pure": 67.1, "with_defects": 33.0}, "with boundaries that limit free paths to 20 nm, at 300 K": {"pure": 17.9, "with_defects": 11.9}, "with boundaries that limit free paths to 100 nm, at 300 K": {"pure": 46.2, "with_defects": 20.7}, "with boundaries that limit free paths to 1000 nm, at 300 K": {"pure": 95.0, "with_defects": 29.6}}, "below_which_half_of_the_heat_is_carried_by_relaxation_times_at_300_K": {"frequency_THz": {"pure": 3.1}, "free_path_nm": {"pure": 370}}, "mean_scattering_rates_of_phonons_at_300_K_per_ns": {"1 THz": {"by_the_defects": 1.0, "by_their_mass_alone": 0.045, "by_their_bonds_alone": 0.93, "in_the_pure_crystal": 0.95}, "1.5 THz": {"by_the_defects": 7.7, "by_their_mass_alone": 0.26, "by_their_bonds_alone": 6.6, "in_the_pure_crystal": 2.5}, "2 THz": {"by_the_defects": 55, "by_their_mass_alone": 1.1, "by_their_bonds_alone": 38, "in_the_pure_crystal": 5.5}, "3 THz": {"by_the_defects": 310, "by_their_mass_alone": 17, "by_their_bonds_alone": 260, "in_the_pure_crystal": 14}, "4 THz": {"by_the_defects": 160, "by_their_mass_alone": 63, "by_their_bonds_alone": 150, "in_the_pure_crystal": 41}, "6 THz": {"by_the_defects": 110, "by_their_mass_alone": 31, "by_their_bonds_alone": 92, "in_the_pure_crystal": 53}}}, "lowest_resonance": {"frequency_THz": 2.7}, "the_guest's_neighbours": [{"to": "4 Si", "distance_Å": 2.28, "stretching_constant_eV_per_Å2": 5.6}], "Si's_neighbours_in_the_pure_crystal": [{"to": "4 Si", "distance_Å": 2.36, "stretching_constant_eV_per_Å2": 7.8}], "principal_stiffnesses_against_moving_that_atom_alone_eV_per_Å2": {"Cu": [6.6, 10.1, 10.1], "Si in the pure crystal": [13.8, 13.8, 13.8]}}, "HSE06": {"mean_conductivity_at_300_K_without_free_carriers_W_per_m_K": {"pure": 167, "1e17 per cm³": 166, "1e18 per cm³": 156, "1e19 per cm³": 117, "1e20 per cm³": 51.5, "1e21 per cm³": 14.1}, "defects_per_cm3_that_lower_it_by": {"a tenth": 1.6e+18, "half": 3.2e+19}, "with_1e20_defects_per_cm3": {"fall_at_300_K_percent": 69, "added_thermal_resistivity_at_300_K_m_K_per_kW": 13, "conductivity_at_300_K_with_part_of_the_scattering_W_per_m_K": {"the change of mass alone": 114, "the change of the bonds alone": 57.3}, "other_conductivities_W_per_m_K": {"at 200 K": {"pure": 302, "with_defects": 67.5}, "at 400 K": {"pure": 116, "with_defects": 43.1}, "at 600 K": {"pure": 70.9, "with_defects": 32.8}, "with boundaries that limit free paths to 20 nm, at 300 K": {"pure": 18.1, "with_defects": 11.9}, "with boundaries that limit free paths to 100 nm, at 300 K": {"pure": 46.6, "with_defects": 20.5}, "with boundaries that limit free paths to 1000 nm, at 300 K": {"pure": 97.0, "with_defects": 28.7}}, "below_which_half_of_the_heat_is_carried_by_relaxation_times_at_300_K": {"frequency_THz": {"pure": 3.0}, "free_path_nm": {"pure": 440}}, "mean_scattering_rates_of_phonons_at_300_K_per_ns": {"1 THz": {"by_the_defects": 1.3, "by_their_mass_alone": 0.044, "by_their_bonds_alone": 1.2, "in_the_pure_crystal": 0.88}, "1.5 THz": {"by_the_defects": 11, "by_their_mass_alone": 0.26, "by_their_bonds_alone": 9.3, "in_the_pure_crystal": 2.3}, "2 THz": {"by_the_defects": 98, "by_their_mass_alone": 1.1, "by_their_bonds_alone": 63, "in_the_pure_crystal": 5.0}, "3 THz": {"by_the_defects": 230, "by_their_mass_alone": 17, "by_their_bonds_alone": 270, "in_the_pure_crystal": 13}, "4 THz": {"by_the_defects": 150, "by_their_mass_alone": 62, "by_their_bonds_alone": 140, "in_the_pure_crystal": 39}, "6 THz": {"by_the_defects": 120, "by_their_mass_alone": 31, "by_their_bonds_alone": 100, "in_the_pure_crystal": 56}}}, "lowest_resonance": {"frequency_THz": 2.5}, "the_guest's_neighbours": [{"to": "4 Si", "distance_Å": 2.3, "stretching_constant_eV_per_Å2": 5.3}], "Si's_neighbours_in_the_pure_crystal": [{"to": "4 Si", "distance_Å": 2.35, "stretching_constant_eV_per_Å2": 8.1}], "principal_stiffnesses_against_moving_that_atom_alone_eV_per_Å2": {"Cu": [5.8, 9.8, 9.8], "Si in the pure crystal": [14.3, 14.3, 14.3]}}, "PBEsol": {"no_result": "Relaxed in PBEsol, in the small supercell, its highest filled level lies only 0.08 eV below the lowest empty one of that spin. Its vibrations would then mix those levels, which force constants don't describe."}}, "agreement": "At 300 K, 1e20 of these defects per cm³ lower the mean conductivity by 67% in r²SCAN and 69% in HSE06. So the methods agree closely on the added resistivity, whose largest value is 1.07 times the smallest. Beside that of the Si that it replaces, the guest's mean stiffness is 35% lower in r²SCAN and 41% lower in HSE06. In r²SCAN and HSE06 the change of the bonds alone scatters more than that of mass. The lowest resonance is at 2.7 THz in r²SCAN and 2.5 THz in HSE06.", "structure": {"host": {"cell_in_Å": {"r²SCAN": {"a": 5.44}, "HSE06": {"a": 5.432}, "PBEsol": {"a": 5.436}}, "sites_in_r²SCAN": [["Si", "8a", 0.125, 0.125, 0.125]], "origin_choice": 2, "starting_structure": "a measured one from the Crystallography Open Database"}, "the_guest's_place_in_r²SCAN_as_fractions_of_the_cell": [0.125, 0.125, 0.125], "nearby_atoms_in_r²SCAN_in_Å_from_the_guest_with_x_along_a_and_y_in_the_plane_of_a_and_b": [["Cu", 0.0, 0.0, 0.0], ["Si", 1.38, -1.19, 1.38], ["Si", 1.38, 1.19, -1.38], ["Si", -1.38, 1.19, 1.38], ["Si", -1.38, -1.19, -1.38], ["Si", -0.03, 2.64, 2.69], ["Si", -0.03, -2.64, -2.69], ["Si", -2.69, -2.64, -0.03], ["Si", 2.69, 2.64, -0.03], ["Si", 0.03, 2.64, -2.69], ["Si", -2.69, 2.64, 0.03], ["Si", 0.03, -2.64, 2.69], ["Si", 2.69, -2.64, 0.03], ["Si", -2.78, 0.0, 2.78], ["Si", 2.78, 0.0, -2.78], ["Si", -2.78, 0.0, -2.78], ["Si", 2.78, 0.0, 2.78]]}, "notes": {"on all the methods": ["These values are for this defect alone, spread at random, with no clusters or precipitates. The higher concentrations may be far more than the crystal can dissolve.", "A charged defect comes with free carriers or with other defects that balance its charge, and their own scattering is left out, as is any heat that carriers conduct. For a shallow dopant, the free carriers can scatter more than the dopant does.", "Spin–orbit coupling is left out.", "In r²SCAN, the added resistivity at 1e20 per cm³ changes by 2.6% without the finest mesh of wavevectors, by relaxation times, and by 3.2% if the second neighbours' own force constants come from the strain alone.", "The pure crystal's own force constants and scattering rates were calculated once beforehand, in 83 core-hours, which the runs below leave out.", "VASP prints its BRMIX warning once in a charged cell's first, rough run, since that starts from neutral atoms' density. That one is harmless."], "on r²SCAN": ["Its highest filled level lies only 0.33 eV below the lowest empty one of that spin. The force constants are sensitive to that gap, and phonons may also scatter by exciting the electrons, which is left out.", "Left free, it lost some of the symmetry of r²SCAN's structure in the small supercell, but gained only 14 meV by that. The single k-point lacks that symmetry too and is the likely cause, so it was relaxed again with the symmetry held, and that is the structure used."], "on HSE06": ["Force constants that should be equal differ from their mean by up to 0.87 eV/Å², or 6.1% of a host atom's stiffness, so they are rough.", "Left free, it lost some of the symmetry of r²SCAN's structure in the small supercell, but gained under 1 meV by that. The single k-point lacks that symmetry too and is the likely cause, so it was relaxed again with the symmetry held, and that is the structure used."]}, "run_times": ["r²SCAN relaxation in VASP, 4 runs (64 to 216 atoms): 501 to 2,756 s each on 32 vCPUs (AMD EPYC, Intel Xeon).", "r²SCAN relaxation in VASP (64 atoms): 204 s on 16 vCPUs (Intel Xeon).", "r²SCAN force constants in VASP, 2 runs (64 atoms): 627 to 2,011 s each on 16 vCPUs (AMD EPYC, Intel Xeon).", "the change in the force constants, and the supercell's stability, 6 runs: 2 s each on 4 vCPUs (AMD EPYC, Intel Xeon).", "r²SCAN force constants in VASP, 5 runs (216 atoms): 959 to 2,530 s each on 32 vCPUs (AMD EPYC, Intel Xeon).", "the T-matrix, and the Boltzmann equation in phono3py, 2 runs: 384 to 394 s each on 16 vCPUs (AMD EPYC).", "the scattering's phase shifts, for any resonances, 2 runs: 93 to 112 s each on 16 vCPUs (AMD EPYC).", "HSE06 relaxation in VASP, 2 runs (64 atoms): 392 to 494 s each on 16 vCPUs (AMD EPYC, Intel Xeon).", "HSE06 force constants in VASP, 2 runs (64 atoms): 895 to 1,874 s each on 16 vCPUs (AMD EPYC, Intel Xeon).", "PBEsol relaxation in VASP, 2 runs (64 atoms): 76 to 118 s each on 16 vCPUs (AMD EPYC, Intel Xeon)."]}